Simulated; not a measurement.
{"formula": "PrYCu2O4", "space_group": "P-3m1", "property": "refractive index and optical absorption", "method": {"name": "r²SCAN by independent particles, moved to HSE06's gap, without excitons, local fields, phonons or spin–orbit coupling", "program": "our DFT code", "known_error": "We have no test with 4f electrons held in the core, and in our tests on 54 other crystals with direct gaps over 1.2 eV, it missed the refractive index measured below the gap by 3% on average."}, "notes": ["The 4f electrons of Pr are held in the core, so every transition from or to them is missing, and the real crystal can absorb light below these onsets.", "The onsets share the error of HSE06's gap. In our tests on 80 compounds of Cu or Ag, HSE06 missed the measured gap by 0.35 eV on average, and was usually too narrow.", "The remaining notes are on the crystal's structure and ground state.", "Pr is calculated as trivalent, with its 4f electrons held in the core, so their moment and levels are left out. Its PAW file is pslibrary's, regenerated with an added f projector that was set by agreement with VASP.", "r²SCAN binds monovalent Cu in oxides too weakly against divalent Cu and the metal, by about 0.1 eV for each Cu atom in our test against measurement. So it makes Cu₂O unstable against CuO and Cu, though the real one is stable. Pr's filled 4f level can really lie above the anions' bands, and narrow the gap greatly.", "r²SCAN puts Cu's and Ag's filled d levels too high, so such a compound's gap is typically 0.8 to 1.5 eV too narrow, and can close."], "structure": {"cell": {"a": 3.666, "c": 11.352}, "sites": [["Pr", "1a", 0, 0, 0], ["Y", "1b", 0, 0, 0.5], ["Cu", "2d", "1/3", "2/3", 0.2566], ["O", "2d", "1/3", "2/3", 0.0979], ["O", "2d", "1/3", "2/3", 0.4153]], "relaxed_in": "r²SCAN", "starting_structure": "a calculated one from the Open Quantum Materials Database"}, "values": {"refractive_index_at_long_wavelengths": 2.06, "electronic_permittivity": 4.24, "refractive_index_at_589_nm": 2.15, "refractive_index_at_589_nm_by_polarisation": {"across c": 2.2, "along c": 2.03}, "birefringence_at_long_wavelengths": 0.129, "birefringence_at_589_nm": 0.166, "abbe_number": 16, "onset_of_direct_absorption_at_1_per_μm_eV": 3.92, "onset_above_band_gap_eV": 0.1, "onset_of_direct_absorption_at_10_per_μm_eV": 4.0, "direct_absorption_at_589_nm_per_μm": 0, "efficiency_of_an_ideal_solar_cell_0.5_μm_thick_by_direct_absorption_percent": 0.1}, "ground_state": {"method": "r²SCAN", "program": "our DFT code", "energy_above_hull_meV_per_atom": 51, "magnetic_order_without_4f_moments": "none"}, "notes_on_the_results": {"notes": ["Every transition is moved up by 1.03 eV, which makes the least direct gap 3.92 eV, as in HSE06. The band gap in HSE06 is 3.82 eV, and without phonons nothing is absorbed between the two.", "The transition across r²SCAN's least direct gap, at M, is allowed: its Kane energy 2|p|²/m is 1.33 eV, as a mean over polarisations (1.8 across c and 0.40 along c). Another strong transition lies only 0.07 eV higher, and isn't counted.", "Up to 11 eV, the mean ε₂, smoothed by 0.1 eV, has peaks of 6.4 at 5.0 eV, 3.9 at 7.3 eV and 4.4 at 9.0 eV."]}, "run_times": {"this_property": ["Our DFT code, HSE06 single point with band energies (8 atoms, 98 k-points, bands at 4 k-points): 37 s on 16 vCPUs (Intel Xeon).", "Our DFT code, r²SCAN single point with independent-particle optics (8 atoms, 144 k-points, 80 bands, k·p interpolation between the k-points): 33 s on 4 vCPUs (Intel Xeon).", "Our DFT code, r²SCAN single point with independent-particle optics (8 atoms, 144 k-points, 1 k-point for the optics, 25 empty bands): 17 s on 4 vCPUs (Intel Xeon).", "Together these used 13 vCPU-minutes."]}}